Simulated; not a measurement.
{"formula": "PdTiO4", "space_group": "Cmmm", "property": "electronic permittivity and Born charges", "method": {"name": "HSE06 perturbation theory, with the ions held, on the structure from r²SCAN", "program": "dft", "known_error": "In our tests of HSE06 on 19 crystals without moments, the electronic permittivity was typically 2% from the measured one, and at worst 35% too low."}, "notes": ["HSE06, or a U, can also open a gap in a crystal that is really a metal, and an insulator's response then doesn't apply to it.", "The indices and the reflectance, at normal incidence, hold well below the gap and above the vibrations, and the polarisability is by Clausius and Mossotti's relation. A single permittivity is a mean over directions, and the single index and the reflectance follow from the mean electronic permittivity. The principal indices are listed lowest first, and the birefringence is their spread.", "Tensors have x along a and y in the plane of a and b, and a Born tensor is that of the atom at its site's listed position, with a row for each direction of the field. An element's sites are numbered in the structure's order.", "The structure's stability wasn't tested in HSE06."], "caution": "Some of these results are doubtful; see the notes after them.", "values": {"electronic_permittivity": 8.25, "refractive_index": 2.87, "principal_refractive_indices": [2.704, 2.891, 3.016], "birefringence": 0.312, "reflectance_below_the_gap": 0.234, "electronic_polarisability_Å3_per_formula_unit": 10.7, "electronic_permittivity_tensor": [[8.36, 0, 0], [0, 7.31, 0], [0, 0, 9.09]], "born_charges_e": [{"site": "Pd", "mean": 4.12, "tensor": [[5.01, 0, 0], [0, 2.33, 0], [0, 0, 5.02]]}, {"site": "Ti", "mean": 7.12, "tensor": [[6.26, 0, 0], [0, 8.04, 0], [0, 0, 7.07]]}, {"site": "O1", "mean": -3.21, "tensor": [[-5.12, 0, 0], [0, -1.23, 0], [0, 0, -3.29]]}, {"site": "O2", "mean": -2.41, "tensor": [[-0.51, 0, 0], [0, -3.96, 0], [0, 0, -2.75]]}]}, "structure": {"cell": {"a": 6.418, "b": 6.478, "c": 3.035}, "sites": [["Pd", "2a", 0, 0, 0], ["Ti", "2c", 0.5, 0, 0.5], ["O", "4g", 0.3089, 0, 0], ["O", "4j", 0, 0.1965, 0.5]], "relaxed_in": "r²SCAN", "starting_structure": "a calculated one from the Open Quantum Materials Database"}, "ground_state": {"method": "r²SCAN", "program": "dft", "energy_above_hull_meV_per_atom": 26, "magnetic_order": "none"}, "notes_on_the_results": {"notes": ["Those differ slightly, which adds to the error of any difference between the runs, and can by itself fail a check.", "The field's first k-mesh was too coarse, so HSE06's response is from a finer one.", "The crystal has no gap in r²SCAN, and a separate run found one of 1.26 eV in HSE06.", "Where the gap without exact exchange is narrow or closed, as it is here, HSE06's electronic permittivity can be far off.", "The remaining notes are on the crystal's structure and ground state.", "The ground state's bands, in r²SCAN, touch or overlap only slightly, and that functional can close a real gap."]}, "run_times": {"this_property": ["HSE06 single point (6 atoms, 128 k-points): 10 s on 16 vCPUs (Intel Xeon).", "HSE06 DFPT permittivity and Born charges with their ground state (6 atoms, 128 k-points): 6.2 min on 16 vCPUs (Intel Xeon).", "HSE06 DFPT permittivity and Born charges with their ground state (6 atoms, 512 k-points, further k-points of its own for the field's response): 79 s on 32 vCPUs (Intel Xeon).", "Together these used 2.4 vCPU-hours."]}}